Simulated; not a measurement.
{"step": "Al(CH2CHCH2)* → Al* + CH2CHCH2*", "face": "NiAl(100)", "about": "Part of a network of reactions for the thermal atomic layer deposition of NiAl on itself. The slab was cut from the crystal at rev-vdW-DF2's lattice (a = 2.881 Å), and is 8.6 Å thick, with its lowest 57% of atoms held and Al outermost. In rev-vdW-DF2 its surface energy is 26% above that of the lowest face that was tried, (110), at chemical potentials midway between those of the film's equilibria with its two neighbouring solids. In rev-vdW-DF2's tests of this slab with Cl, CO and an adatom, a finer k-mesh than the energies' moved an energy of adsorption by up to 0.02 eV (1.4%), a wider cell (where the site was the same) by 0.007 eV (0.4%), and more held layers by 0.03 eV (1.9%), where the percentages are of those energies' mean size.", "method": "Plane-wave PAW DFT in our DFT code. rev-vdW-DF2 made the structures and vibrations, from starts that learned potentials proposed, and r²SCAN+rVV10, optB88-vdW and RPBE are single points on those structures. optB88-vdW is close kin to rev-vdW-DF2, so their agreement shows little, and RPBE has no dispersion, so it binds large fragments too weakly. A star marks what is adsorbed. Each fragment is alone in its cell on a clean face, where a film that grows is crowded and rough. Energies are electronic, with no zero-point energy unless they say so. The slab is Al48Ni36, with its lowest 48 atoms held, in a cell of 1.00 nm² by 25 Å, with a dipole correction. Its k-mesh is 2×2 shifted for structures and 3×3 shifted for energies, which are extrapolated from a Gaussian smearing of 0.2 eV. Each energy had a search for lower electronic states. rev-vdW-DF2's also tested for a magnet, and the other methods have spin only where it found one. Wavenumbers are with the slab held still, so by the reduced mass the stretch of a bond to one of its atoms is too low, by up to about half where that atom is much the lighter. Reactants and products are each at their lowest found, and apart, from runs that aren't among those timed here. Atoms count as bonded within 1.22 times the sum of their covalent radii plus 0.1 Å, and hollows of different stacking aren't told apart.", "search": "The learned potential PET-MAD began 32 scans, and refined the lowest, which it also tried at 24 other places. Another learned potential climbed from 32 copies of the lowest tops. DFT tried 3 of the lowest paths, and a lower one may exist. Moves between sites and conformers are taken to be faster than the step. One calculator jumped between all these structures, which is the likely cause of any warning on its trajectory's energy.", "known_errors": ["Against 15 barriers of small molecules on Ru, Rh, Ir and NiAl, derived from measurements (three are those of functionals that match molecular beams, one of them RPBE), the mean absolute error was 0.41 eV (46% of the mean size) in rev-vdW-DF2, 0.50 (55%) in r²SCAN+rVV10, 0.35 (39%) in optB88-vdW and 0.16 (18%) in RPBE. On average rev-vdW-DF2 put the 7 from the gas 0.56 eV (77%) too low, the 5 splittings on the surface 0.29 eV (31%) too low and the 3 recombinations 0.28 eV (22%) too high. In rev-vdW-DF2, 29 differences between them of over 0.2 eV (0.87 on average) were 58% off, and 86% had the right sign. So rev-vdW-DF2 missed our pass mark (0.2 eV and 25%, with differences under 50% off and 85% right in sign). RPBE met it. Trends between faces are barely tested. No measured case had a halogen, a precursor or a large ligand, or was on Mo or a silicide.", "In all 26 whole reactions that were checked against tabulated enthalpies (of metal halides, carbonyls and RuO₄), all four methods put the way from the gaseous precursor to the film too far uphill, by a mean 1.6 to 1.9 eV a molecule (47% to 57% of the mean size). Their spread doesn't show this error, and how it's shared among the steps is unknown.", "A random 162 steps were searched again on PET-MAD alone, about three times as hard and from another seed. In rev-vdW-DF2 its top was over 0.1 eV lower (about 14% of a typical barrier) in 24, and that much higher in 11. Only 10 of the lower ones were converged saddles that lead to the products, and those were at most 0.5 eV lower.", "As a test of the program alone, VASP made r²SCAN+rVV10 single points on the same structures for 1099 steps of smaller fragments without spin. Its barriers differed from our DFT code's by a mean 0.004 eV (0.6% of their mean size), and by at most 0.03."], "outcome": "The top is a saddle that was converged on DFT's forces, with a negative curvature along its mode. DFT relaxations from its two sides gave the structures before and after it. Those could stop at 0.05 eV/Å, so either may be a shelf and no true minimum.", "top_above_the_reactants_eV": {"rev-vdW-DF2": 0.3, "r²SCAN+rVV10": 0.39, "optB88-vdW": 0.25, "RPBE": -0.01, "range": "0.40 eV, 168% of their mean size (0.14 eV without RPBE)"}, "reaction_energy_eV": {"rev-vdW-DF2": -0.86, "r²SCAN+rVV10": -0.84, "optB88-vdW": -0.92, "RPBE": -0.96, "range": "0.12 eV, 13% of their mean size (0.08 eV without RPBE)", "signs": "agree"}, "rates": {"about": "By transition-state theory, at kT/h over the highest in free energy of the top and the two sides, with no tunnelling, diffusion or count of equivalent paths. Where two fragments meet, a constant is per site, and is to be multiplied by both coverages. The adsorbate's atoms vibrate harmonically on a rigid slab, with imaginary modes and those under 50 cm⁻¹ raised to that, which understates the entropy of what is loosely bound.", "°C": [200, 300, 400], "forward": {"rev-vdW-DF2_zero_point_change_to_the_top_eV": 0.04, "rev-vdW-DF2_prefactor_over_the_top_at_300_°C_per_s": "5.0e+13", "log10_rate_constant_per_s": {"rev-vdW-DF2": [10.0, 10.7, 11.2], "r²SCAN+rVV10": [9.1, 9.9, 10.5], "optB88-vdW": [10.6, 11.2, 11.6], "RPBE": [13.0, 13.1, 13.1], "range": [3.9, 3.2, 2.6], "range_without_RPBE": [1.5, 1.3, 1.1]}}, "backward": {"rev-vdW-DF2_zero_point_change_to_the_top_eV": 0.01, "rev-vdW-DF2_prefactor_over_the_top_at_300_°C_per_s": "5.1e+13", "log10_rate_constant_per_s": {"rev-vdW-DF2": [1.1, 3.4, 4.9], "r²SCAN+rVV10": [0.4, 2.8, 4.4], "optB88-vdW": [1.0, 3.3, 4.9], "RPBE": [3.0, 4.8, 6.1], "range": [2.6, 2.0, 1.7], "range_without_RPBE": [0.7, 0.6, 0.5]}}}, "in_rev-vdW-DF2": {"apart": {"Al(CH2CHCH2)*": "Al to 4 Al; C to 1 Al (×3)", "Al*": "Al to 4 Al", "CH2CHCH2*": "C to 1 Al (×3)"}, "along_the_path": {"before": {"eV_against_the_top_on_the_structures_mesh": -0.05, "parting_Al1–C2_Å": 2.2, "bonded": "Al to 4 Al; C to 1 Al"}, "top": {"eV_against_the_top_on_the_structures_mesh": 0.0, "parting_Al1–C2_Å": 2.74, "bonded": "Al to 4 Al; C to 1 Al"}, "after": {"eV_against_the_top_on_the_structures_mesh": -0.01, "parting_Al1–C2_Å": 3.18, "bonded": "Al to 4 Al; C to 1 Al"}}, "at_the_top": {"bonds_to_the_slab_Å": {"Al1–Al(s)": [2.6, 2.6, 2.65, 2.7], "C7–Al(s)": [2.09]}, "own_bonds_Å": {"C2–H3": 1.09, "C2–H4": 1.09, "C2–C5": 1.36, "C5–H6": 1.1, "C5–C7": 1.46, "C7–H8": 1.1, "C7–H9": 1.1}, "bader_charge_e": -0.68, "bader_charges_e": {"Al1": 0.04, "C2": -0.18, "H3": 0.02, "H4": 0.02, "C5": -0.02, "H6": 0.01, "C7": -0.57, "H8": -0.01, "H9": 0.01}, "work_function_eV": {"clean": 4.22, "with_it": 4.04}, "largest_move_of_a_slab_atom_Å": 0.23, "wavenumbers_cm-1": "20 57 113 149 159 209 234 247 329 446 637 693 792 926 972 980 1013 1185 1271 1366 1413 1540 2916 2979 3007 3027 3112", "structure_Å": "Al1 0.00 0.00 1.73; C2 -1.97 0.53 3.56; H3 -1.63 1.56 3.70; H4 -1.46 -0.25 4.13; C5 -3.16 0.25 2.95; H6 -3.47 -0.80 2.92; C7 -4.06 1.20 2.30; H8 -3.85 2.24 2.57; H9 -5.11 0.97 2.55; Al(s) -0.30 1.93 0.01; Al(s) 2.10 0.36 0.07; Al(s) -1.80 -0.47 -0.09; Al(s) 0.49 -2.00 0.07; Al(s) -4.20 1.14 0.22"}}, "doubts": ["Some of these results are doubtful; see the notes after them."], "notes_on_the_results": {"doubts": ["On a rigid slab the saddle has no imaginary mode, so its lowest one is left out of the rates."]}, "run_times": ["a search for a fragment's poses with the learned potential PET-MAD (93 atoms): 610 s on 16 vCPUs (AMD EPYC).", "a search for a step's saddles with the learned potential PET-MAD (93 atoms): 1,361 s on 16 vCPUs (Intel Xeon).", "rev-vdW-DF2 search for a saddle and its ends in our DFT code, with the learned potential PET-MAD choosing the steps, 2 runs (93 atoms): 209 to 996 s each on 16 vCPUs (AMD EPYC).", "rev-vdW-DF2 relaxation of a slab in our DFT code (84 atoms): 53 s on 16 vCPUs (Intel Xeon).", "rev-vdW-DF2 single point on a slab in our DFT code, with a search for lower electronic states, 3 runs (84 to 93 atoms): 25 to 586 s each on 16 vCPUs (AMD EPYC, Intel Xeon).", "r²SCAN+rVV10 single point on a slab in our DFT code, with a search for lower electronic states, 2 runs (84 to 93 atoms): 187 to 214 s each on 16 vCPUs (Intel Xeon).", "optB88-vdW single point on a slab in our DFT code, with a search for lower electronic states, 2 runs (84 to 93 atoms): 37 to 69 s each on 16 vCPUs (AMD EPYC).", "RPBE single point on a slab in our DFT code, with a search for lower electronic states, 2 runs (84 to 93 atoms): 49 to 58 s each on 16 vCPUs (Intel Xeon).", "searches for saddles and their ends with a learned potential, and not DFT (93 atoms): 9 s on one shared H100.", "rev-vdW-DF2 force constants of an adsorbate by finite differences in our DFT code, 2 runs (93 atoms): 383 to 502 s each on 16 vCPUs (AMD EPYC, Intel Xeon)."]}